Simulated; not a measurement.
{"formula": "Sc2Fe3Al", "space_group": "R-3m", "property": "relaxed structure and formation energy", "method": {"name": "r²SCAN", "program": "dft", "known_error": "On magnetic metals in our tests, it missed measured formation enthalpies by 0.08 eV per atom and volumes by 2% on average. Its competing phases and elements may have used any of our builds. Put on one zero, their energies agreed within 0.13 meV per atom in nine of ten, but about one magnetic run in fifty ended in another state."}, "notes": ["The hull is built from a list of measured and predicted phases of these elements, in the same method. Most of those were relaxed by a learned potential and then loosely by DFT, which in a few left the potential's cell as it was.", "In our tests the cohesive energies of 22 transition metals missed by 0.4 eV per atom on average, and a compound carries its elements' errors in proportion.", "The states at the Fermi level are averaged over about 0.1 eV.", "The formation energy is relative to hcp Sc (ferromagnetic in r²SCAN, unlike the real metal; the moments lower that metal by about 40 meV per Sc atom), ferromagnetic bcc Fe and fcc Al.", "r²SCAN puts the magnetic metals Cr, Fe and Co too low in energy beside many of their compounds, so one that has been made can seem unstable, most of all where that element is among its competing phases. In our tests, the formation energies of CoSb, Co₂P, Zr₂Co, HfCo₂, FeGe, FeSi and Cr₃Si lay about 0.1 to 0.2 eV per atom above measured ones, but those of Pt's alloys with Cr or Fe (CrPt₃, FePt, FePt₃ and Fe₃Pt) lay about as far below.", "r²SCAN can give a metal moments that are too large, or that the real one lacks, and can choose the wrong order."], "values": {"formation_energy_eV_per_atom": -0.253, "energy_above_hull_meV_per_atom": 14, "cohesive_energy_eV_per_atom": 4.53, "band_gap_eV": 0.0, "states_at_fermi_level_per_eV_per_atom": 0.61, "unenhanced_sommerfeld_coefficient_mJ_per_K2_per_mol_of_atoms": 1.44, "density_g_per_cm3": 5.14, "volume_Å3_per_atom": 15.33, "magnetic_order": "antiferromagnetic", "kind_of_order_is_decided_in_this_method": true, "net_moment_μB_per_formula_unit": 0.0, "dimensions_of_bonding": 3, "is_polar": false, "nearest_neighbours_Å": {"Fe–Al": 2.53, "Fe–Fe": 2.53, "Sc–Fe": 2.95}, "neighbours": {"Sc": "9 Fe (6 at 2.95 and 3 at 3.01 Å), 3 Al at 2.98 Å and 4 Sc (1 at 3.02 and 3 at 3.13 Å)", "Fe": "4 Fe at 2.53 Å, 2 Al at 2.53 Å and 6 Sc (4 at 2.95 and 2 at 3.01 Å) [icosahedron]", "Al": "6 Fe at 2.53 Å and 6 Sc at 2.98 Å [icosahedron]"}, "lowest_mixture_of_other_formulas": [{"formula": "ScFe2", "space_group": "Fd-3m", "share_of_atoms": 0.571, "formation_energy_eV_per_atom": -0.164, "structure_is_from": "the Materials Project"}, {"formula": "Sc6Fe5Al7", "space_group": "P6_3/mcm", "share_of_atoms": 0.429, "formation_energy_eV_per_atom": -0.405, "structure_is_by_analogy": true}], "energy_above_that_mixture_meV_per_atom": 14}, "structure": {"cell": {"a": 5.064, "c": 12.423}, "sites": [["Sc", "6c", 0, 0, 0.3783], ["Fe", "9d", 0.5, 0, 0.5], ["Al", "3a", 0, 0, 0]], "relaxed_in": "r²SCAN", "before_relaxation": {"source": "a guess, made by putting other elements into a known structure and scaling its cell", "space_group": "R-3m", "cell": {"a": 5.103, "c": 11.414}, "sites": [["Sc", "6c", 0, 0, 0.3729], ["Fe", "9d", 0.5, 0, 0.5], ["Al", "3a", 0, 0, 0]]}}, "notes_on_the_results": {"notes": ["DFT reaches this structure both by itself and after a learned potential has taken the relaxation's first steps. No distortion of lower symmetry was looked for, except any that an order of spins or orbitals brings, so the crystal may be unstable against one.", "Another structure of this formula, one from Alexandria in space group P6_3/mmc, lies 4 meV per atom below the crystal, which counts as a tie, and has nearly the same volume."]}, "run_times": {"relaxation_and_ground_state": ["The learned potential PET-OMat, first guess at the structure, which DFT may not use (6 atoms): 7 s on 4 vCPUs (AMD EPYC).", "r²SCAN single point, 6 runs (6 atoms, spin-polarised): from 13 s (432 k-points, light settings) to 31 s (8×8×8 k-mesh, light settings) on 4 vCPUs (Intel Xeon), summing to 2.3 min.", "r²SCAN relaxation, 3 runs (spin-polarised): from 14 s (6 atoms, 432 k-points, 7 steps) to 49 s (12 atoms, 240 k-points, 6 steps) on 16 vCPUs (Intel Xeon), summing to 78 s.", "r²SCAN relaxation, 2 runs (6 atoms, spin-polarised): 14 s (196 k-points, 3 steps) and 23 s (6×6×6 k-mesh, 5 steps) on 4 vCPUs (Intel Xeon).", "r²SCAN single point, 10 runs: from 7 s (6 atoms, 7×7×7 k-mesh, light settings) to 38 s (6 atoms, 1,024 k-points, spin-polarised) on 4 vCPUs (Intel Xeon), summing to 3.2 min.", "r²SCAN single point, 8 runs (12 atoms, spin-polarised): from 6 s (256 k-points, light settings) to 15 s (500 k-points) on 16 vCPUs, summing to 85 s.", "r²SCAN single point with band energies (12 atoms, 500 k-points, bands at 150 k-points, spin-polarised): 13 s on 16 vCPUs (AMD EPYC).", "Together these used 72 vCPU-minutes."]}}